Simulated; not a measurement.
{"film": "amorphous InGaZnO₄ (cooled at 3 K/ps)", "defect": "a proton", "series": "Protons in whole cells of amorphous In–Ga–Zn oxides, from film to film", "method": "Plane-wave PAW DFT in our DFT code, at the one k-point (¼, ¼, ¼) and at the film's own fixed lattice. r²SCAN found the structures, with the middle of a smooth cutoff at 330 eV in the searches and then at 540 eV. HSE06, DD-PBE0 and HISS are single points at those structures, at 510 eV. DD-PBE0 has 1/ε∞ = 0.275 of exact exchange, by the film's calculated ε∞, and HISS is a double range-separated hybrid. An even number of electrons was relaxed without spin, and then tested for a lower magnetic state in r²SCAN, but not in the hybrids. \"HSE06, relaxed\" has each structure converged again in HSE06. The search alone was at the k-point (½, ½, ½). A site is named by the metals about its O in the perfect film. The proton was relaxed from three starts on every O, and from more on the lower ones, with no anneal of the film. The hydride was relaxed in holes throughout the cell, and again about the lowest. A minimum or a hop wasn't kept if its atoms that move over 0.5 Å are 20 or more, and form a chain across the cell, and so join their own images. A glass can relax for good when it's disturbed. So at low or limiting minima the defect was undone and the film relaxed, and any gain of over 0.05 eV was added back there, and at each minimum that is nearer to that film than to the first. That test can miss a gain, so a low site may still owe some of its depth to one. It can also find a gain that a form hadn't taken, which puts that form too high. H⁻ was also searched at a few single sites of the same cell, at (¼, ¼, ¼) and with its hops. The lowest of those forms count too where, after tests for a chain and for a gain, they lie clearly under the others in r²SCAN or in a hybrid's single point. At −1, H was also searched throughout the cell as a hydroxyl beside two electrons that metals trap, mostly by drawing two metals together as the O between them made way. That search was at (¼, ¼, ¼), and passed over any form whose undoing left the glass itself lower. Each such form has its own correction for images. It had no hops, so how fast it arises is unknown. The table's energies are r²SCAN single points at 540 eV on the search's structures. An O's lowest minimum may also be one that the search for hops came upon, and the low sites were searched hardest. The cell's lowest were relaxed again at 540 eV. A linear fit of ours, of the hybrids' energies to interatomic distances, then picked any further minima of charge +1 that a hybrid might put under the lowest, and up to three of those were converged too. One was passed over if it lay in another relaxed film, or if its own or a neighbour's undoing showed a gain in r²SCAN, or by that fit one of over half its depth in a hybrid. No value is the fit's. A formation energy has the Fermi level at the same method's conduction edge, with the atoms at rest, counts O from ½O₂ and H from ½H₂, and has Kumagai and Oba's correction for a charge's images, as the mean over the cell's converged structures at that charge. The level is the Fermi level at which the lowest forms that were found at the two charges tie, wherever they lie in the cell. It's counted from that edge, so one in the gap is negative. Lengths, charges and harmonic wavenumbers are r²SCAN's. In, Ga and Zn count as bonded to O within 2.65, 2.35 and 2.5 Å, and to H within 2.45, 2.2 and 2.25. A bond to O is broken or made if it passes that by 0.15 Å on both sides.", "film's_making": "The film is modelled by 8 cubic, periodic and stoichiometric cells of 168 atoms, with no surface and no hydrogen of their own. A learned potential cooled each from a melt, at 3 K/ps from 1,900 to 700 K, at no pressure. r²SCAN relaxed the cells to zero pressure, though a cube keeps a shear stress of about 1 GPa, and aged them: it put a vacancy (neutral, and +2) or a proton at each O, or a hydride beside each metal atom, relaxed, undid that and relaxed again, and kept any form that was over 0.04 eV lower with no O–O or metal–metal bond. A wider search can still find lower ones. A sputtered or ALD film isn't made so, and its structure may differ.", "known_errors": "In six cells of different compositions, r²SCAN's search for the proton went on with more starts at every O and about 70% more hops, which lowered the lowest site in one, by 0.06 eV. An anneal by a learned potential, of 32 ps at up to 900 K, then led to a deeper site in two, by 0.12 and 0.18 eV (9 and 15% of the long-range barrier), or in all six, by up to 0.5, if changes that span the cell count. None of those cells was of lowered density. Some of a site's depth in a hybrid may be a gain of the film's that r²SCAN lacks. The remaining tests were of defects at single sites in such films. Forms in five compositions were relaxed again in cells eight times as large, in r²SCAN at the lower cutoff and with no new search. Some bare vacancies then gave their electrons to the band, and fell by 0.4 to 1.5 eV (30% of r²SCAN's gap or more), so the small cell can hold forms that a film wouldn't. They were all three neutral ones whose filled level lay within 0.3 eV of the conduction edge, three of 13 from there to 0.7, and seven of nine at +1 within 0.6, but none of 13 deeper forms. With electrons kept at the defect, 39 levels moved by 0.05 eV (root mean square; 4% of that gap), and 81 formation energies by 0.06, but 20 others, in which more than five atoms move over 0.5 Å, by 0.18 (15%). At the same structures, 16 r²SCAN levels differed in VASP by 0.04 eV, and 40 formation energies by 0.07 (root mean squares; 3 and 5% of the gap). From each method's conduction edge, 29 levels lay on average 0.57 eV higher in r²SCAN than in the RPA with G₀W₀'s edge, and 0.40 higher in HSE06 (19 and 14% of G₀W₀'s gap). DD-PBE0's and HISS's differed from the RPA's by 2 and 5% of it (root mean squares), though their gaps are 17% wider. Those tests were made before the hydroxyl was searched at −1. With about twice the starts its energy stayed within 0.05 eV at 17 of 24 sites, fell at six, by up to 0.3 eV (about 25% of r²SCAN's gap), and rose at one, by 0.4. A site then also starts from the whole cell's other minima, which lowered about one in eight, by a median of 0.3 eV and up to 1.2. Others may be missed by as much. In cells eight times as large, 20 forms with two electrons trapped beside one H were relaxed again too. Five of the nine whose filled level lay over r²SCAN's conduction edge or within 0.3 eV of it gave them to the band, but none of 11 deeper ones. With their electrons kept, their levels moved by 0.05 eV (root mean square; 3% of r²SCAN's gap). With the hydroxyl, 13 r²SCAN levels differed in VASP by 0.02 eV (2% of the gap), and 11 lay on average 0.57 eV over the RPA's, HSE06's 0.36 over, DD-PBE0's 0.04 under and HISS's 0.06 over (19, 12, 1 and 2% of G₀W₀'s gap). The correction for images puts its whole charge at the H, which by a model of two point charges lowers its level by about 0.02 eV.", "lab_check": "We found no measured thermodynamic level or formation energy of this defect in an amorphous film, so those and their trends with composition are unchecked. r²SCAN and HSE06 make H a shallow donor in crystalline ZnO, In₂O₃ and β-Ga₂O₃, as H or muonium is observed to be, while DD-PBE0 and HISS put its (+1/−1) level 0.3 eV under β-Ga₂O₃'s conduction edge. In dense amorphous InGaZnO₄ each method makes the lowest H⁺ stabler than the lowest H⁻ up to the conduction edge, in all eight cells, and in HSE06 no neutral atom was stable at any of 58 sites, as measured carriers and muons imply. A hydroxyl beside two trapped electrons, which was searched after that check, is stabler than the cell's lowest H⁺ at the edge in one of them in DD-PBE0 and HISS, and in none in r²SCAN or HSE06. With no bar set, H⁻'s filled level there (at the 50 or so sites where it stood out from the valence band) was on average 27% shallower in HSE06 than a measured state that grows with H but may be OH's, and 3 to 6% deeper in HISS and DD-PBE0. Five of hydrogen's harmonic wavenumbers in crystalline ZnO and In₂O₃ were 5.3% from measured ones in r²SCAN (root mean square, with the stretches' anharmonicity taken out), which just misses our bar of 5%. HSE06's gap of amorphous InGaZnO₄ is 21% under measured ones, and DD-PBE0's and HISS's are 8 to 9% over.", "cell": {"name": "cell 4", "atoms": "In24 Ga24 Zn24 O96", "side_Å": 12.76, "film's_density_g/cm³": 5.88, "defects_per_cm³": "5e+20"}, "table_in_r²SCAN": {"columns": "the O and its metals; and at its lowest minimum, H's distances to that O and to the next in Å, the furthest move of an atom of the film in Å, and the energy. Energies are in eV, over the table's lowest.", "rows": ["72 InZn3 1.010 1.67 0.9 0.41", "73 In2GaZn 0.972 2.59 0.8 0.61", "74 In2Zn2 0.999 1.66 0.6 1.11", "75 Ga2Zn 1.041 1.57 0.5 0.61", "76 InGaZn2 1.048 1.47 1.0 0.70", "77 InZn3 1.045 1.48 0.7 0.93", "78 InZn3 0.988 1.75 1.1 0.64", "79 InGaZn 0.976 2.12 0.4 0.51", "80 In2GaZn 1.003 1.81 0.5 1.29", "81 In4 0.988 1.72 0.5 1.29", "83 GaZn2 0.983 1.73 1.2 0.01", "84 InGa2 0.978 1.85 0.5 0.47", "85 GaZn3 0.986 1.87 1.0 1.10", "86 InGa2 1.013 1.63 0.3 0.83", "87 In2Ga 0.987 1.85 0.3 0.26", "88 In2Ga 0.974 2.25 1.2 0.81", "89 InGaZn 1.007 1.63 0.6 0.49", "90 Ga2Zn2 1.060 1.40 0.5 0.99", "91 In2Ga 1.039 1.50 0.8 0.85", "92 GaZn2 0.973 2.14 0.5 1.10", "93 In4 0.980 1.96 0.3 1.67", "94 In3 0.980 1.81 0.6 0.24", "95 InGa2Zn 0.978 2.14 0.6 1.26", "96 Ga3 1.024 1.58 0.8 1.13", "97 Ga3Zn 1.005 1.72 0.7 0.95", "98 InGaZn 0.995 1.89 0.5 1.07", "99 In2Zn 0.999 1.71 0.3 0.49", "100 In2GaZn 0.970 2.11 0.8 0.75", "101 InGaZn 1.018 1.53 0.3 0.24", "102 In2Ga 0.972 2.48 0.2 1.05", "103 InGaZn 0.977 2.04 0.3 0.72", "104 In3 0.985 1.79 0.7 0.61", "105 In2GaZn 0.966 2.19 0.3 1.07", "106 In3 1.021 1.49 0.8 0.00", "107 In2Ga2 1.004 1.63 0.9 0.71", "108 GaZn3 0.989 1.72 1.2 0.57", "109 In3Ga 0.999 1.71 0.9 1.46", "110 In2Zn2 0.970 2.11 1.1 0.81", "111 Ga2Zn 0.995 1.66 1.1 0.37", "112 In2GaZn 0.977 2.10 1.9 0.37", "113 GaZn2 1.014 1.65 0.4 0.69", "114 In3Zn 0.991 1.62 0.4 1.17", "115 InGa2Zn 0.976 2.27 0.8 1.12", "116 In2Zn2 0.977 1.96 0.8 1.36", "117 Ga2Zn 1.066 1.47 0.4 0.74", "118 GaZn3 0.982 1.84 0.9 0.72", "119 In2GaZn 0.981 1.92 0.4 1.49", "120 InGaZn 0.974 2.32 0.6 0.90", "121 In2Zn 0.984 2.12 0.5 0.26", "122 InGaZn2 1.012 1.60 0.7 1.23", "123 In4Zn 0.983 2.08 1.1 0.58", "124 GaZn2 0.968 1.92 1.1 0.49", "125 InGa2 0.999 1.62 0.5 0.58", "126 In2GaZn 1.023 1.69 0.4 1.49", "127 InGa2Zn 0.969 2.32 0.9 0.84", "128 GaZn2 0.977 2.25 0.4 0.58", "129 In3Zn 1.003 1.70 0.6 1.27", "130 In2GaZn 0.983 1.91 0.5 1.36", "131 Ga2Zn 0.995 1.87 0.4 1.17", "132 In2GaZn 0.992 1.73 1.3 0.40", "133 In2Zn 0.982 2.21 0.4 0.28", "134 In2GaZn 1.004 1.72 1.2 1.00", "135 Ga2Zn 0.979 2.04 0.7 0.35", "137 Ga2Zn 0.970 2.31 0.6 0.45", "138 In2Zn 0.980 2.02 0.6 0.40", "139 InGaZn 0.989 1.74 0.9 0.56", "140 In2GaZn 0.996 1.67 1.2 0.52", "141 In2Ga 0.970 2.27 0.3 0.42", "142 In3Zn 0.973 1.98 0.5 1.29", "143 GaZn2 0.974 2.29 1.8 0.31", "144 In2Ga 0.990 1.67 1.0 0.64", "145 In3Ga 0.978 2.07 0.4 1.32", "146 In2Ga 0.988 1.98 0.2 0.85", "147 In2Zn2 0.974 2.37 0.7 0.64", "148 InZn3 0.974 2.24 1.9 0.58", "149 InGaZn2 0.985 2.05 1.9 0.64", "150 In3Ga 1.038 1.55 0.8 1.05", "152 In3Zn 0.978 1.71 0.4 1.41", "153 In3Ga 1.001 1.75 0.8 1.01", "154 In2GaZn 0.983 1.76 0.7 0.95", "155 Ga2Zn2 1.005 1.69 0.7 1.65", "156 Ga2Zn 0.984 1.82 1.2 0.47", "157 In2Ga2 1.002 1.61 0.3 1.13", "158 In2GaZn 0.977 1.94 0.9 0.70", "159 In3Zn 1.020 1.67 1.1 1.37", "160 In2Ga 0.984 1.89 0.2 0.80", "161 InGa3 0.985 1.90 0.6 1.62", "162 In2Ga2 1.038 1.54 0.5 1.04", "163 InGaZn 0.973 2.16 0.2 0.60", "164 InGa2Zn 0.988 1.95 1.4 0.75", "165 In2GaZn 1.000 1.73 0.9 0.38", "166 Ga2Zn 1.009 1.64 1.1 0.37", "167 Ga2Zn 0.977 2.65 0.5 1.45"], "mean_eV": 0.82, "standard_deviation_eV": 0.39, "mean_by_metals_eV": {"In3": "0.28 at 3 sites", "In2Zn": "0.36 at 4 sites", "GaZn2": "0.53 at 6 sites", "InGa2": "0.63 at 3 sites", "InGaZn": "0.64 at 8 sites", "InZn3": "0.64 at 4 sites", "Ga2Zn": "0.66 at 9 sites", "In2Ga": "0.71 at 8 sites", "GaZn3": "0.80 at 3 sites", "InGaZn2": "0.86 at 3 sites", "In2GaZn": "0.88 at 14 sites", "In2Ga2": "0.96 at 3 sites", "In2Zn2": "0.98 at 4 sites", "InGa2Zn": "0.99 at 4 sites", "In3Ga": "1.21 at 4 sites", "In3Zn": "1.30 at 5 sites"}}, "O_on_which_no_minimum_was_kept": {"In2Ga2": 1, "InGa2": 1, "Ga2Zn": 1}, "cell's_gap_eV": {"r²SCAN": 1.55, "HSE06": 2.65, "DD-PBE0": 3.59, "HISS": 3.59, "HSE06, relaxed": 2.69}, "lowest_at_charge_+1": [{"site": "O 106 (In3)", "its_metals_in_the_perfect_film_(and_how_many_O_each_has)": "In at 2.06 Å (6 O), In at 2.09 Å (5 O), In at 2.13 Å (6 O)", "hydrogen_is": "a hydroxyl", "hydrogen": [{"nearest_O_Å": 1.021, "next_O_Å": 1.49, "between_those_O_Å": 2.49, "nearest_O's_metals": "In at 2.19 Å (6 O), In at 2.21 Å (6 O), In at 2.25 Å (6 O)", "Bader_charge_e": 0.63}], "H's_wavenumbers_cm⁻¹": [2608, 1269, 1091], "film's_change": {"furthest_move": "Zn by 0.82 Å", "move_over_0.5_Å": "1 Zn", "bonds_made": "1 In–O and 1 Zn–O"}, "atoms_within_3.5_Å_xyz": "H 0.00 0.00 0.00; O -0.64 0.75 0.28; O 0.55 -1.29 -0.50; Ga 0.12 -2.26 0.96; Ga -0.54 -1.56 -1.96; In -0.48 2.10 -1.47; In -2.68 0.02 0.00; In -0.39 0.85 2.52; O -0.05 0.03 -2.75; O -0.26 -1.34 2.48; Zn 1.87 0.19 -2.19; O 1.54 1.99 -1.66; O 1.54 1.43 2.35; O -2.37 -1.43 -1.75; O -2.47 0.25 2.21; O -2.49 1.72 -1.48", "formation_energy_eV": {"r²SCAN": -1.1, "HSE06": -0.91, "DD-PBE0": -0.53, "HISS": -0.57, "HSE06, relaxed": -0.89}}, {"site": "O 83 (GaZn2)", "its_metals_in_the_perfect_film_(and_how_many_O_each_has)": "Ga at 1.86 Å (4 O), Zn at 1.87 Å (4 O), Zn at 1.90 Å (4 O)", "hydrogen_is": "a hydroxyl", "hydrogen": [{"nearest_O_Å": 0.983, "next_O_Å": 1.73, "between_those_O_Å": 2.69, "nearest_O's_metals": "Zn at 1.89 Å (4 O), Zn at 1.95 Å (5 O)", "Bader_charge_e": 0.6}], "H's_wavenumbers_cm⁻¹": [3326, 1176, 807], "film's_change": {"furthest_move": "Zn by 1.18 Å", "move_over_0.5_Å": "2 Zn and 1 Ga", "bonds_broken": "1 Ga–O and 2 Zn–O", "bonds_made": "1 Ga–O and 3 Zn–O"}, "atoms_within_3.5_Å_xyz": "H 0.00 0.00 0.00; O 0.18 -0.57 0.78; O -0.03 0.78 -1.54; Zn 0.63 0.64 2.16; Ga 0.03 -0.90 -2.24; Zn 1.67 -1.78 0.41; O 1.56 -1.75 -1.71; O -1.33 -2.00 -1.75; In -1.70 2.13 -1.33; Zn 1.32 2.25 -1.75; O -1.78 2.61 0.83; O 0.93 2.55 1.96; Zn -2.93 -1.11 -1.22; O 3.36 -0.86 -0.04", "formation_energy_eV": {"r²SCAN": -1.1, "HSE06": -0.89, "DD-PBE0": -0.51, "HISS": -0.52, "HSE06, relaxed": -0.86}}], "lowest_H⁻_at_charge_−1,_from_167_starts": [{"hydrogen_is": "H on metal", "hydrogen": [{"nearest_O_Å": 2.525, "its_metals": "Zn at 1.76 Å (4 O), In at 1.98 Å (6 O), Zn at 2.12 Å (4 O)", "Bader_charge_e": -0.46}], "H's_wavenumbers_cm⁻¹": [1223, 1078, 756], "film's_change": {"furthest_move": "O by 0.57 Å", "move_over_0.5_Å": "2 O and 1 In", "bonds_broken": "1 In–O and 1 Zn–O", "bonds_made": "1 In–O and 2 Zn–O"}, "atoms_within_3.5_Å_xyz": "H 0.00 0.00 0.00; Zn -0.34 1.24 1.20; In -1.06 -1.60 0.47; Zn 1.94 -0.30 0.81; O 1.12 -2.08 0.88; O -0.67 -0.42 2.43; O -1.87 -0.82 -1.58; O -0.51 2.56 -0.32; O 1.73 1.58 1.45; O 0.85 0.89 -2.57; Ga 0.65 2.47 -1.72; O 3.13 -0.28 -0.69; O -3.18 1.00 0.41; Ga -2.98 0.73 -1.45; In -0.52 -0.68 -3.31", "formation_energy_eV": {"r²SCAN": 1.05, "HSE06": 0.89, "DD-PBE0": 0.47, "HISS": 0.44, "HSE06, relaxed": 0.86}, "notes": ["It came from the search at a single site, whose runs are in that one's record.", "The film doesn't go back once this form is undone, but in r²SCAN stays 0.06 eV over where it began, which could hide a gain of its own."]}, {"hydrogen_is": "H on metal", "hydrogen": [{"nearest_O_Å": 2.489, "its_metals": "Zn at 1.76 Å (4 O), Zn at 1.88 Å (4 O), In at 2.09 Å (6 O)", "Bader_charge_e": -0.46}], "H's_wavenumbers_cm⁻¹": [1187, 1027, 907], "film's_change": {"furthest_move": "O by 0.34 Å"}, "atoms_within_3.5_Å_xyz": "H 0.00 0.00 0.00; Zn -0.46 1.20 1.20; Zn 1.71 -0.30 0.73; In -1.22 -1.65 0.41; O 0.95 -2.14 0.83; O -0.87 -0.49 2.35; O -1.93 -0.76 -1.51; O -0.68 2.51 -0.33; O 1.59 1.56 1.46; O 0.63 0.83 -2.58; Ga 0.47 2.42 -1.74; O 3.00 -0.32 -0.70; Ga -3.07 0.73 -1.38; In -0.71 -0.75 -3.31; Zn 2.42 -1.86 -1.66", "formation_energy_eV": {"r²SCAN": 1.1, "HSE06": 0.93, "DD-PBE0": 0.52, "HISS": 0.5, "HSE06, relaxed": 0.9}}, {"hydrogen_is": "H on metal", "hydrogen": [{"nearest_O_Å": 2.515, "its_metals": "Zn at 1.53 Å (4 O)", "Bader_charge_e": -0.37}], "H's_wavenumbers_cm⁻¹": [1844, 651, 582], "film's_change": {"furthest_move": "O by 0.92 Å", "move_over_0.5_Å": "1 O and 1 Zn", "bonds_broken": "2 Zn–O", "bonds_made": "1 Zn–O"}, "atoms_within_3.5_Å_xyz": "H 0.00 0.00 0.00; Zn -0.06 -1.51 -0.27; O -0.87 0.05 2.36; O -2.30 1.56 -0.04; Ga -0.77 2.67 -0.25; O 0.61 2.30 -1.46; Ga 2.16 1.45 -1.04; O 2.40 1.30 0.77; Ga -2.52 0.25 -1.27; O 2.02 -0.09 -2.04; O 2.12 -1.93 0.35; O -1.23 0.46 -2.57; O -2.55 -1.38 -0.43; In 0.76 1.36 2.62; O -0.34 -2.30 -2.08; Zn -2.48 1.10 1.82; O -0.26 2.91 1.48", "formation_energy_eV": {"r²SCAN": 1.32, "HSE06": 1.16, "DD-PBE0": 0.74, "HISS": 0.66, "HSE06, relaxed": 1.13}}], "level_(+1/−1)_with_H⁻_alone_at_−1,_from_the_conduction_edge_eV": {"r²SCAN": 1.08, "HSE06": 0.9, "DD-PBE0": 0.5, "HISS": 0.5, "HSE06, relaxed": 0.87}, "methods_agree_on_its_sign": true, "lowest_hydroxyls_beside_two_trapped_electrons_at_charge_−1,_from_405_starts": [{"hydrogen_is": "a hydroxyl", "hydrogen": [{"nearest_O_Å": 0.969, "next_O_Å": 1.89, "between_those_O_Å": 2.73, "nearest_O's_metals": "Zn at 1.92 Å (4 O), In at 2.31 Å (6 O)", "Bader_charge_e": 0.57}], "trapped_electrons": {"of_the_highest_filled_level": "In with 3 O has 32% (and gains 0.87 e)"}, "H's_wavenumbers_cm⁻¹": [3628, 1068, 562], "film's_change": {"furthest_move": "O by 1.25 Å", "move_over_0.5_Å": "1 O", "bonds_broken": "2 In–O"}, "atoms_within_3.5_Å_xyz": "H 0.00 0.00 0.00; O 0.94 -0.23 -0.02; O -1.29 1.17 -0.73; Zn 1.02 -1.90 -0.96; O -1.54 -1.67 -1.09; Ga 0.23 2.35 -0.95; Ga -1.61 -0.08 -2.01; In 1.73 0.97 1.79; Zn -2.25 1.24 0.93; O 0.70 2.60 0.78; In -0.04 -1.55 2.61; O -0.26 0.13 -3.23; O 1.59 1.99 -2.18", "formation_energy_eV": {"r²SCAN": 0.8, "HSE06": 0.57, "DD-PBE0": 0.19, "HISS": 0.3, "HSE06, relaxed": 0.53}, "notes": ["Here, in r²SCAN, the highest filled level lies over the conduction edge or within 0.3 eV of it, so in a larger cell the band may take its electrons."]}, {"hydrogen_is": "a hydroxyl", "hydrogen": [{"nearest_O_Å": 0.972, "next_O_Å": 2.0, "between_those_O_Å": 2.9, "nearest_O's_metals": "Zn at 1.91 Å (5 O), In at 2.35 Å (6 O)", "Bader_charge_e": 0.55}], "trapped_electrons": {"of_the_highest_filled_level": "In with 3 O has 36% (and gains 0.90 e), In with 6 O has 5% (and gains 0.12 e)", "closest_of_those_metals": "In–In at 3.11 Å, against 3.45 in the perfect film"}, "H's_wavenumbers_cm⁻¹": [3581, 1000, 671], "film's_change": {"furthest_move": "O by 1.39 Å", "move_over_0.5_Å": "1 O", "bonds_broken": "2 In–O"}, "atoms_within_3.5_Å_xyz": "H 0.00 0.00 0.00; O -0.32 -0.45 0.80; O 0.32 1.62 -1.13; Zn -0.44 -2.24 0.15; Ga 1.99 0.91 -0.82; Ga -1.08 2.13 0.03; O 2.23 0.74 0.98; O 1.73 -0.65 -1.78; O -1.49 -0.14 -2.24; In 0.43 0.68 2.72; O -2.68 1.07 0.15; O -0.59 2.34 1.76; Ga -2.83 -0.33 -0.99; O 1.80 -2.53 0.58; O -2.76 -1.95 -0.11; O -0.62 -2.86 -1.74", "formation_energy_eV": {"r²SCAN": 0.96, "HSE06": 0.71, "DD-PBE0": 0.32, "HISS": 0.42, "HSE06, relaxed": 0.68}, "notes": ["Here, in r²SCAN, the highest filled level lies over the conduction edge or within 0.3 eV of it, so in a larger cell the band may take its electrons."]}, {"hydrogen_is": "a hydroxyl", "hydrogen": [{"nearest_O_Å": 0.991, "next_O_Å": 1.71, "between_those_O_Å": 2.67, "nearest_O's_metals": "Zn at 1.94 Å (4 O), Zn at 2.11 Å (5 O), Ga at 2.23 Å (4 O)", "Bader_charge_e": 0.62}], "trapped_electrons": {"of_the_highest_filled_level": "Zn with 3 O has 22% (and gains 0.55 e), Ga with 4 O has 18% (and gains 0.61 e)", "closest_of_those_metals": "Zn–Ga at 2.40 Å, against 2.99 in the perfect film"}, "H's_wavenumbers_cm⁻¹": [3209, 1088, 948], "film's_change": {"furthest_move": "O by 1.60 Å", "move_over_0.5_Å": "4 O and 3 Zn", "bonds_broken": "4 Zn–O", "bonds_made": "6 Zn–O"}, "atoms_within_3.5_Å_xyz": "H 0.00 0.00 0.00; O 0.97 -0.19 -0.06; O -1.69 -0.05 -0.24; Zn 0.90 -1.44 -1.55; Ga 1.65 1.80 -0.81; Zn 1.86 0.00 1.85; Zn -0.42 1.90 -2.00; Ga -2.40 -0.76 1.25; O -0.38 -2.75 -0.80; O -1.17 -1.98 1.89; O 2.10 1.92 1.07; Ga 0.14 -2.88 1.01; O 1.82 -2.22 1.50; O 0.52 -0.08 3.26; Ga -2.95 0.01 -1.55", "formation_energy_eV": {"r²SCAN": 1.05, "HSE06": 1.01, "DD-PBE0": 0.65, "HISS": 0.96, "HSE06, relaxed": 0.98}, "notes": ["Here, in r²SCAN, the highest filled level lies over the conduction edge or within 0.3 eV of it, so in a larger cell the band may take its electrons.", "The film doesn't go back once this form is undone, but in r²SCAN stays 0.12 eV over where it began, which could hide a gain of its own."]}], "that_level_with_the_lower_of_H⁻_and_a_hydroxyl_beside_two_trapped_electrons_eV": {"r²SCAN": 0.95, "HSE06": 0.74, "DD-PBE0": 0.36, "HISS": 0.44, "HSE06, relaxed": 0.71}, "methods_agree_on_that_one's_sign": true, "note_on_it": "In r²SCAN it rests on a shallow trap, whose electrons the band may take in a larger cell.", "notes": ["The defect was undone at 17 minima of charge +1, and the film gained under 0.05 eV at each."], "run_times": ["rough r²SCAN relaxations of a search, in our DFT code, 55 runs (168 to 169 atoms): 49 to 897 s each on 8 vCPUs (AMD EPYC, Intel Xeon).", "r²SCAN single points at the search's sites, with the search for lower states, in our DFT code, 4 runs (169 atoms): 94 to 117 s each on one H200.", "rough r²SCAN relaxations of a search, in our DFT code, 21 runs (169 atoms): 30 to 67 s each on one H200.", "r²SCAN relaxation and single point, in our DFT code, 4 runs (169 atoms): 14 to 20 s each on one H200.", "single points in HSE06, DD-PBE0, HISS, with the search for lower states, in our DFT code, 10 runs (168 to 169 atoms): 40 to 65 s each on one H200.", "HSE06 relaxation and single point, in our DFT code, 5 runs (168 to 169 atoms): 19 to 28 s each on one H200.", "r²SCAN relaxation and single point, in our DFT code, 5 runs (168 to 169 atoms): 197 to 258 s each on 8 vCPUs (AMD EPYC, Intel Xeon).", "single points in r²SCAN, HSE06, DD-PBE0, HISS, with the search for lower states, in our DFT code (168 atoms): 173 s on one H200.", "single points in HSE06, with the search for lower states, in our DFT code (168 atoms): 38 s on one H200.", "the whole cell's rough r²SCAN force constants, by finite differences, in our DFT code, 7 runs (169 atoms): 129 to 175 s each on one H200.", "r²SCAN saddle search and single point, in our DFT code, 5 runs (169 atoms): 13 to 26 s each on one H200.", "HSE06 saddle search and single point, in our DFT code, 5 runs (169 atoms): 24 to 51 s each on one H200.", "the molecule H₂ in each method, in our DFT code (2 atoms): 149 s on 8 vCPUs (AMD EPYC).", "r²SCAN force constants by finite differences, in our DFT code, 4 runs (169 atoms): 11 to 18 s each on one H200.", "rough r²SCAN relaxations of a search, in our DFT code, 107 runs (168 to 169 atoms): 100 to 3,124 s each on 4 vCPUs (AMD EPYC, Intel Xeon).", "single points in HSE06, DD-PBE0, HISS, with the search for lower states, in our DFT code, 3 runs (169 atoms): 43 to 49 s each on one H100.", "HSE06 relaxation and single point, in our DFT code, 3 runs (169 atoms): 23 to 30 s each on one H100.", "r²SCAN force constants by finite differences, in our DFT code, 3 runs (169 atoms): 326 to 660 s each on 8 vCPUs (AMD EPYC)."]}